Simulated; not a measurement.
{"formula": "Sb2TeSe2", "space_group": "R3m", "property": "lattice thermal conductivity", "of": {"temperature_K": 300}, "method": {"name": "the phonons' Boltzmann equation with three-phonon, four-phonon and isotope scattering, and wave-like tunnelling between branches, on forces from r²SCAN+rVV10", "program": "The DFT code, phono3py 4.13 and FourPhonon 1.3, with our own scripts for the force constants", "known_error": "In our tests near 300 K, some in PBEsol, crystals that were too anharmonic for this method or had imaginary modes came out at 0.3 to 4 times the measured value."}, "notes": ["The crystal is taken as perfectly ordered, and any mixing of its elements on one kind of site, as in a solid solution, would usually lower the conductivity, and greatly if their masses differ widely.", "Wavevectors q are in the reciprocal axes of the conventional cell.", "The values leave out spin–orbit coupling.", "The remaining notes are on the crystal's structure and ground state.", "The ground state's two gaps alone don't show whether spin–orbit coupling has inverted the bands.", "Without spin–orbit coupling, a narrow gap in r²SCAN+rVV10 of a compound of Sb, Te, Hg or Tl can be too wide as well as too narrow.", "With spin–orbit coupling a gap in r²SCAN+rVV10 is usually too narrow, unless the bands are inverted, so it needn't be nearer the real one than the gap without."], "caution": "Some of these results are doubtful; see the notes after them.", "structure": {"cell": {"a": 4.116, "c": 29.681}, "sites": [["Sb", "3a", 0, 0, 0], ["Sb", "3a", 0, 0, 0.2097], ["Te", "3a", 0, 0, 0.3928], ["Se", "3a", 0, 0, 0.6041], ["Se", "3a", 0, 0, 0.8258]], "relaxed_in": "r²SCAN+rVV10", "starting_structure": "a calculated one from the Materials Project"}, "values": {"conductivity_W_per_m_K": null}, "ground_state": {"method": "r²SCAN+rVV10", "program": "dft", "energy_above_hull_meV_per_atom": 9, "magnetic_order": "none"}, "notes_on_the_results": {"notes": ["The conductivity isn't settled, since at 300 K the calculated widths of its phonons are on average 8.3% of their frequencies, and we trust this perturbation theory only up to 8%. The fitted force constants give no imaginary phonon.", "Much of the heat would pass by tunnelling between modes, which this method overestimates in a crystal of weakly bound layers, chains or molecules. The solution itself came to 1.01 W/(m K), as a mean over directions. That and the figures below may be far off, and count as no values. In our tests, crystals that were too anharmonic mostly came out at 0.4 to 0.9 times their measured conductivities, but CuI at 4 times. The force constants were fitted to the forces in 166 randomly displaced supercells, with Born charges found by perturbation theory with r²SCAN.", "By direction, the solution came to 1.26 W/(m K) in the plane of a and b, and 0.50 along c. The lowest isn't settled, since much of it is tunnelling between modes, which this method overestimates across weakly bound layers or chains.", "The heat capacity is 1.40 MJ/(m³ K). In displacements as large as classical thermal motion's, the cubic forces are 19% of the harmonic ones. The strongest bonds set that figure, which says little of a loosely held atom. Over all the modes, most of which carry little heat, the phonons' widths are on average 8.3% of their frequencies. Four-phonon collisions make 10% of the scattering of those that carry the heat.", "Half of the heat is carried by phonons below 30 cm⁻¹, and nine tenths below 96, in a spectrum that reaches 195. Half is carried by free paths of over 16 nm, in modes that hold 1.0% of the heat capacity. Half is carried by phonons that are faster than 1.6 km/s, and half by those that live longer than 8.8 ps. These medians follow whichever modes still carry the heat, so more scattering can raise them.", "By frequency, in steps of 20 cm⁻¹ from zero, the shares of the heat are 29, 38, 13, 6, 4, 3 and 2%, with 4% above 140. By branch, counted from the lowest at each wavevector, the first 6 carry 25, 24, 29, 3, 3 and 3%, and the other 9 together 13%.", "These are the 8 modes with the largest shares of the heat on this mesh of 2,601 wavevectors, each with its number of equivalent wavevectors, its frequency, speed and lifetime, and their joint share: branch 3 at q = (0, 0, 1/3), ×2, 10 cm⁻¹, 2.5 km/s, 170 ps, 4.0%; branch 3 at q = (1/17, 0, 0), ×6, 20 cm⁻¹, 3.5 km/s, 15 ps, 3.2%; branch 1 at q = (1/17, 0, 0), ×6, 10 cm⁻¹, 1.9 km/s, 46 ps, 2.9%; branch 3 at q = (1/17, 0, 1/3), ×6, 20 cm⁻¹, 3.1 km/s, 18 ps, 2.4%; branch 2 at q = (1/17, 0, 0), ×6, 12 cm⁻¹, 2.1 km/s, 26 ps, 2.0%; branch 3 at q = (0, 1/17, 1/3), ×6, 23 cm⁻¹, 3.2 km/s, 13 ps, 1.9%; branch 1 at q = (0, 1/17, 1/3), ×6, 11 cm⁻¹, 1.5 km/s, 62 ps, 1.9%; branch 2 at q = (0, 0, 1/3), ×2, 7 cm⁻¹, 1.7 km/s, 170 ps, 1.8%. The modes nearest Γ also stand for the longer waves that the mesh misses, so their shares, and those of the lowest frequencies, depend on the mesh.", "It would be 10% higher without four-phonon scattering, the same with one isotope of each element, and the same by relaxation times, which treat every collision as resisting the flow. Tunnelling between modes gives 24% of it, or 0.24 W/(m K), which is left out of the shares of the heat above. Tunnelling isn't calculated again for any figure in grains, with one isotope or without four-phonon scattering. Our own correction for the longest sound waves, which phono3py's mesh samples poorly, gives 8% of the conductivity. In grains of 100 nm, whose walls scatter every phonon, it is 0.84 W/(m K), or 83% as much.", "At 300 K its phonons are strongly damped. Heat then also shifts their frequencies, which is left out, and can change the value by a third or more.", "A separate calculation of its harmonic spectrum, by frozen waves, found no imaginary mode at its own wavevectors.", "The remaining notes are on the crystal's structure and ground state.", "Learned potentials relaxed some other structures of this formula and put them higher, and DFT didn't calculate them, so one may still be lower."]}, "run_times": {"this_property": ["Drawing of randomly displaced supercells: 1 s on 4 vCPUs (AMD EPYC).", "r²SCAN+rVV10 single point, 88 runs: from 12 s (25 atoms, 12 k-points) to 74 s (30 atoms, 8 k-points) on 16 vCPUs, summing to 37 min.", "r²SCAN+rVV10 single point, 82 runs: from 31 s (20 atoms, 12 k-points) to 2.3 min (25 atoms, 8 k-points) on 4 vCPUs, summing to 95 min.", "r²SCAN DFPT permittivity and Born charges with their ground state (5 atoms, 338 k-points, 2,704-point k-mesh for the field's response in a reduced basis): 11 min on 16 vCPUs (AMD EPYC).", "phono3py and FourPhonon, phonon Boltzmann transport with three-phonon scattering and randomly sampled four-phonon processes, after a fit of force constants to given forces (5 atoms, 2,601 three-phonon q-points): 3.6 min on 16 vCPUs (AMD EPYC).", "Together these used 20 vCPU-hours."]}}